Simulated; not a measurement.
{"formula": "CaTiW(PO4)3", "space_group": "Cc", "property": "Bader charges", "method": {"name": "r²SCAN+U (U = 1.4 eV on Ti and 3 eV on W), with Bader's analysis of the density", "program": "our DFT code", "known_error": "In our tests on over 100 crystals, our DFT code's and VASP's mean charges of an element differed by 0.01 e in the median, and by about 0.3 e at most, in perchlorates, where our DFT code's match a calculation with all the electrons."}, "notes": ["Sites are numbered by element in the order of the structure's list, and are given only where an element's atoms differ by 0.05 e or more.", "A Bader charge is not an oxidation state: in a salt it's usually smaller, and in an alloy it also counts how the atoms share the space.", "Our own script averages the atoms' charges, and gives any maximum of the density on a bond between two like atoms of a non-metal or metalloid to those atoms.", "The values leave out spin–orbit coupling.", "The remaining notes are on the crystal's structure and ground state.", "The gap in r²SCAN+U may be too narrow, but a U on Mo or W can also open a gap in a crystal that is really a metal.", "The magnetic orders were compared without spin–orbit coupling, which is strong on W, and can change which is lowest.", "r²SCAN+U can choose the wrong magnetic order, or give one to a crystal that really has none.", "A U can give moments to a compound with one d electron that really has none, as it does the metal SrVO₃, and VO₂, whose ions really pair.", "With a U, an order of the d orbitals can distort a crystal far more than it really does."], "caution": "The crystal's structure or ground state is in some doubt; see the notes after the results.", "values": {"mean_charges_e": {"Ca": 1.69, "Ti": 2.18, "W": 2.66, "P": 3.91, "O": -1.52}, "charges_of_unlike_sites_e": {"O1": -1.51, "O2": -1.53, "O3": -1.55, "O4": -1.55, "O5": -1.53, "O6": -1.49, "O7": -1.53, "O8": -1.51, "O9": -1.5, "O10": -1.48, "O11": -1.52, "O12": -1.55}, "mean_basin_volumes_Å3": {"Ca": 13.3, "Ti": 8.1, "W": 11.3, "P": 2.8, "O": 16.2}}, "structure": {"cell": {"a": 15.053, "b": 8.765, "c": 8.854, "beta": 124.63}, "sites": [["Ca", "4a", 0, 0.2485, 0], ["Ti", "4a", 0.1433, 0.2498, 0.4282], ["W", "4a", 0.3526, 0.2509, 0.0554], ["P", "4a", 0.1001, 0.3974, 0.7359], ["P", "4a", 0.2472, 0.0411, 0.2368], ["P", "4a", 0.3925, 0.3969, 0.7395], ["O", "4a", 0.0095, 0.3211, 0.7445], ["O", "4a", 0.09, 0.3532, 0.5621], ["O", "4a", 0.0896, 0.4291, 0.2385], ["O", "4a", 0.1665, 0.1447, 0.2403], ["O", "4a", 0.1863, 0.0536, 0.5635], ["O", "4a", 0.2057, 0.3424, 0.9113], ["O", "4a", 0.288, 0.3462, 0.5667], ["O", "4a", 0.3168, 0.0521, 0.9122], ["O", "4a", 0.3305, 0.1484, 0.2365], ["O", "4a", 0.4011, 0.3578, 0.9175], ["O", "4a", 0.4043, 0.4272, 0.2475], ["O", "4a", 0.4857, 0.3254, 0.7409]], "relaxed_in": "r²SCAN+U (U = 1.4 eV on Ti and 3 eV on W)", "starting_structure": "a calculated one from the Alexandria database"}, "ground_state": {"method": "r²SCAN+U", "program": "our DFT code", "energy_above_hull_meV_per_atom": 14, "magnetic_order": "ferrimagnetic", "kind_of_order_is_decided_in_this_method": false}, "notes_on_the_results": {"notes": ["The remaining notes are on the crystal's structure and ground state.", "The crystal's relaxation began in space group R3c with 36 atoms in the primitive cell, and didn't keep that symmetry.", "The lowest calculated mixture of competing phases rests on the fitted energy of W, with which that metal's compounds are usually off by 0.1 eV for each of its atoms, and seldom by over 0.3. Alloys and other metal-rich compounds of W are left out in r²SCAN+U, and one of them might lower the mixture.", "The magnetic order is undecided, since the lowest states are too close to rank with confidence.", "The gap depends on the order: in r²SCAN+U and on the same k-points, another state, with opposed spins and no net moment, has a gap that is 0.08 eV wider."]}, "run_times": {"this_property": ["Our DFT code, r²SCAN+U single point with Bader charges (36 atoms, 96 k-points, spin-polarised): 2.3 min on 16 vCPUs (AMD EPYC)."]}}